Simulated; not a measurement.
{"subject": "Diffusion of one In adatom on bare ZrN(100)", "series": ["Adatoms on bare ZrN(100), in which the adatom changes", "In adatoms on bare faces of compounds and semiconductors, in which the substrate changes"], "substrate": "The cell has Zr₃₆N₃₆ and one adatom, in 9.71 × 9.71 Å at 90°, and is 22.4 Å high. The slab was cut from the bulk crystal, with 4 atomic layers. The lowest 2 are held at the bulk's places. Its lattice constants are r²SCAN+rVV10's. The clean slab was relaxed in each semilocal method, also from one random shake, which found nothing lower by over 0.02 eV.", "method": {"r²SCAN+rVV10": "Plane-wave PAW in the DFT code, with a cutoff of 510 eV (the middle of a smooth one), 3 × 3 k-points centred on Γ, Gaussian smearing of 0.15 eV extrapolated to zero, and a dipole correction. Sites and saddles were run without spin, unless a test of each found a lower magnetic state. Each site and saddle is converged to 0.03 eV/Å on DFT's own forces, and each saddle's DFT curvature along its path is negative or nearly zero, unless a doubt says otherwise. Forces had an SCF tolerance of 1e-6 eV an atom, which is looser than the default. Each energy had the default, and the program's search for lower electronic states.", "rev-vdW-DF2": "Converged in the same way in the same cell, with a cutoff of 510 eV. Its points began at r²SCAN+rVV10's, and it had no search of its own for other sites or paths.", "RPBE": "Converged in the same way in the same cell, with a cutoff of 510 eV. Its points began at r²SCAN+rVV10's, and it had no search of its own for other sites or paths.", "search": "The learned potential PET-MAD-S v1.6.0, corrected to this case's 15 r²SCAN+rVV10 points, proposed the structures. From 6 unlike places it found 1 site and traced 1 path between sites. Exchange with the surface's atoms isn't covered. Every energy here is DFT's, but which sites a saddle joins, and the stability of each point in other directions, rest on that corrected potential.", "left_out": "The energies have no zero-point or thermal part, and no spin–orbit coupling. The cell is neutral, and the surface has no defects but those named."}, "known_errors": ["Against 87 measured barriers on flat faces, mostly of metals, r²SCAN+rVV10's median error is 26% (0.08 eV), more often too high than too low, which misses our mark of 20%. Between cases that share an adatom or a substrate and differ by over 0.1 eV, it has the right order in 169 of 186 pairs, with a mean error of 47% of the mean difference. The measurements have errors too, and those of different laboratories sometimes differ severalfold. Only 9 of them aren't on metals (Ge(001), Si(001), TiO2(110), graphene), and there the median error is 31% (0.09 eV), or 26% in PBEsol.", "Against 26 measured adsorption energies of metal atoms, nearly all on metals, r²SCAN+rVV10's median error is 26% (0.53 eV; always guessing the measured median gives 15%), and it binds too strongly in 21. That misses our mark of 10%.", "A harder search from other starts, begun on another potential, was made for 19 random cases of this sort (4 slower ones, on the less symmetric faces above all, had not ended, and may do worse). It changed 1 of 18 barriers by over 0.03 eV (+0.12 eV), and 3 more had a value in only one of the searches. Rearranged structures are only met by chance, and it met one over 0.1 eV below the usual search's lowest in 4 of those cases. In one its lowest site was 0.1 eV (3%) lower.", "Thicker or wider slabs of this sort weren't tried with an adatom."], "meanings": "An adsorption energy is from the clean slab and the free atom, and is negative where the atom binds. A barrier for hopping is the highest saddle on the lowest route that was found from the adatom's lowest site to a copy of it, less that site's energy. A structure counts as rearranged, and not as a site, if an atom of the slab has left its place, or if the adatom lies over 2 Å below where it would touch the slab from above (by covalent radii).", "doubts": ["Some of these results are doubtful; see the notes after them."], "energies_eV": {"barrier for hopping, in the easiest direction": {"r²SCAN+rVV10": 0.662, "rev-vdW-DF2": 0.51, "RPBE": 0.468}, "adsorption energy": {"r²SCAN+rVV10": -2.555, "rev-vdW-DF2": -2.219, "RPBE": -1.608}}, "agreement_between_methods": ["The barrier for hopping spans 0.194 eV among these 3 methods, or 35% of their mean size.", "The adsorption energy spans 0.947 eV among these 3 methods, or 45% of their mean size.", "They agree on the sign of each energy that more than one of them gives."], "rates_per_second": {"about": "At 25, 100, 250 and 400 °C, for crossing one copy of that saddle from the site that its barrier counts from, by transition-state theory with no tunnelling or recrossing. Every method takes r²SCAN+rVV10's prefactors, which treat the adatom alone, on a held slab, as a quantum harmonic oscillator. The prefactors haven't been checked against measurements, and an error of 0.1 eV in a barrier changes a rate 49-fold at 25 °C and 5.6-fold at 400 °C.", "hopping, in the easiest direction": {"prefactor": "2.2e12, 2.2e12, 2.2e12, 2.2e12 (from vibrations of 2.1, 2.1 and 3.9 THz at the site, and 2.6 and 3.2 THz across the saddle)", "r²SCAN+rVV10": "1.4e1, 2.5e3, 9.2e5, 2.4e7", "rev-vdW-DF2": "5.3e3, 2.9e5, 2.7e7, 3.3e8", "RPBE": "2.7e4, 1.1e6, 6.8e7, 6.9e8", "fastest_over_slowest": "1.9e3, 4.2e2, 74, 28"}}, "routes_in_r²SCAN+rVV10": {"barrier for hopping, in the easiest direction": "Routes of this height span the whole plane. On the corrected potential one of them has 1 move, of 3.2 Å, and advances by (3.2, 0.0) Å."}, "sites_and_saddles_in_r²SCAN+rVV10": {"lowest site": {"nearest_neighbours_A": "1 N at 2.32, 4 Zr at 3.20", "height_over_the_clean_slab's_outermost_atom_A": 2.16, "most_displaced_atom_of_the_slab": "N, by 0.16 Å", "adatom's_Bader_charge_e": -0.43, "adatom's_Hirshfeld_moment_muB": 0.0, "change_in_the_work_function_eV": 1.09, "atoms_around_the_adatom_A": "In 0.00 0.00 0.00; N 0.00 0.00 -2.32; Zr -1.64 -1.64 -2.21; Zr -1.64 1.64 -2.21; Zr 1.64 1.64 -2.21; Zr 1.64 -1.64 -2.21; N -3.27 0.00 -2.23; N 0.00 3.27 -2.23; N 0.00 -3.27 -2.23; N 3.27 0.00 -2.23"}, "saddle of the hop": {"energy_over_the_lowest_site_eV": 0.662, "nearest_neighbours_A": "2 N at 2.89, 1 Zr at 2.98, 1 Zr at 2.99", "height_over_the_clean_slab's_outermost_atom_A": 2.37, "most_displaced_atom_of_the_slab": "Zr, by 0.10 Å", "adatom's_Bader_charge_e": -0.23, "adatom's_Hirshfeld_moment_muB": 0.0, "change_in_the_work_function_eV": 0.78, "adatom's_rough_share_of_the_motion_along_the_path": 0.98, "atoms_around_the_adatom_A": "In 0.00 0.00 0.00; N -1.64 0.00 -2.38; N 1.64 0.00 -2.38; Zr 0.00 1.70 -2.45; Zr 0.00 -1.71 -2.45; N -1.63 3.25 -2.39; N 1.63 3.25 -2.39; N -1.63 -3.26 -2.39; N 1.63 -3.26 -2.39; Zr -3.23 1.62 -2.49; Zr 3.24 1.62 -2.49; Zr -3.23 -1.62 -2.49; Zr 3.24 -1.63 -2.49"}}, "clean_surface": {"work_function_eV": {"r²SCAN+rVV10": 2.27, "rev-vdW-DF2": 2.72, "RPBE": 2.16}, "top_layer's_d_band_centre_from_the_Fermi_level_eV": {"r²SCAN+rVV10": {"Zr": 1.39}}}, "free_atom": {"moment_muB": {"r²SCAN+rVV10": 1.0, "rev-vdW-DF2": 1.0, "RPBE": 1.0}}, "notes_on_the_results": {"doubts": ["For the lowest site, saddle of the hop and clean slab, the program warned in r²SCAN+rVV10 that some electron density remains in the middle of the vacuum.", "For the lowest site, saddle of the hop and clean slab, the program warned in rev-vdW-DF2 that some electron density remains in the middle of the vacuum.", "For the lowest site, saddle of the hop and clean slab, the program warned in RPBE that some electron density remains in the middle of the vacuum."]}, "run_times": ["r²SCAN+rVV10 relaxation of a clean slab (72 atoms): 314 s on 16 vCPUs (AMD EPYC).", "search for sites and paths on the learned potential PET-MAD-S v1.6.0 (73 atoms): 51 s on 8 vCPUs (AMD EPYC).", "r²SCAN+rVV10 single points that steer the search in the DFT code, 2 runs (73 atoms): 12 to 17 s each on one H100.", "search for sites and paths on the learned potential PET-MAD-S v1.6.0, corrected to the DFT points so far, 2 runs (73 atoms): 123 to 208 s each on 8 vCPUs (AMD EPYC, Intel Xeon).", "r²SCAN+rVV10 points that settle a minimum, and its search for lower states, in the DFT code (73 atoms): 55 s on one H100.", "r²SCAN+rVV10 points that settle a saddle, and its search for lower states, in the DFT code (73 atoms): 54 s on one H100.", "r²SCAN+rVV10 single point of a clean slab, with the search for lower states, in the DFT code (72 atoms): 300 s on 16 vCPUs (AMD EPYC).", "r²SCAN+rVV10 states of a free atom in the DFT code (1 atoms): 201 s on 8 vCPUs (AMD EPYC).", "r²SCAN+rVV10 single points for the adatom's vibrations in the DFT code, 2 runs (73 atoms): 25 to 30 s each on one H100.", "rev-vdW-DF2 relaxation of a clean slab, 2 runs (72 atoms): 18 to 188 s each on 16 vCPUs (AMD EPYC).", "rev-vdW-DF2 single point of a clean slab, with the search for lower states, in the DFT code (72 atoms): 168 s on 16 vCPUs (AMD EPYC).", "rev-vdW-DF2 states of a free atom in the DFT code (1 atoms): 142 s on 8 vCPUs (AMD EPYC).", "rev-vdW-DF2 points that settle a minimum, and its search for lower states, in the DFT code (73 atoms): 29 s on one H100.", "rev-vdW-DF2 points that settle a saddle, and its search for lower states, in the DFT code (73 atoms): 34 s on one H100.", "RPBE relaxation of a clean slab, 2 runs (72 atoms): 15 to 161 s each on 16 vCPUs (AMD EPYC).", "RPBE single point of a clean slab, with the search for lower states, in the DFT code (72 atoms): 232 s on 16 vCPUs (AMD EPYC).", "RPBE states of a free atom in the DFT code (1 atoms): 85 s on 8 vCPUs (Intel Xeon).", "RPBE points that settle a minimum, and its search for lower states, in the DFT code (73 atoms): 103 s on one H100.", "RPBE points that settle a saddle, and its search for lower states, in the DFT code (73 atoms): 36 s on one H100."]}